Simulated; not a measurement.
{"formula": "LaRuIn", "space_group": "Pnma", "property": "orbital make-up of the electronic states", "method": {"name": "r²SCAN, with Löwdin's projections of the states", "program": "our DFT code", "known_error": "In our tests on 61 crystals, our DFT code and VASP agreed within 0.05 eV on a centre and 1 point on a share nine times in ten, but another choice of orbitals often changes a share by 10 to 60% of itself, and typically moves a centre by 0.1 eV, or by 0.3 for an early metal's d and 0.7 for a metal's p."}, "notes": ["Our DFT code projects the states on free atoms' orbitals, made orthogonal by Löwdin's method, and our own script averages over energy, so counts and shares are approximate.", "A shell's centre is the mean energy of the middle 80% of its filled states, over all its element's atoms, and its marks are the means around their 10% and 90% points. Its count includes its share of the bonds, so a formally empty shell has one too.", "Energies are from the Fermi level, and states are counted down to −12 eV, or −17 for La 5d, In 5s and In 5p. A shell may have gaps between its marks, so its centre is a mean and needn't be a level. Weight in a distant band can pull a mark far out, and the centre too.", "Densities of states are of both spins, and are converged to about 5%, except beside narrow peaks and in dips. Those at the Fermi level are averaged over about 0.1 eV, so beside a steep edge they take in its tail.", "The rest of the states lies in shells that aren't named, such as most elements' outer s, or in no orbital, as between the atoms. Most metals' empty p shells aren't projected on, so their neighbours' counts and shares take in part of that weight.", "The d shell of La is wide enough to take in part of the neighbours' states, so its weight in the filled states and at the Fermi level can be too high.", "The f shell of La is empty in the free atom, so its count is mixed in from other states, and its weight in the filled states and at the Fermi level depends much on the projection.", "These states are calculated without spin–orbit coupling, which would split In 5p."], "structure": {"cell": {"a": 7.457, "b": 4.067, "c": 9.067}, "sites": [["La", "4c", 0.0177, 0.25, 0.187], ["Ru", "4c", 0.267, 0.25, 0.8472], ["In", "4c", 0.1476, 0.25, 0.5507]], "relaxed_in": "r²SCAN", "starting_structure": "a calculated one from the Alexandria database"}, "values": {"filled_shells": {"La 5d": {"electrons_per_atom": 2.2, "centre_eV": -2.14, "lower_mark_eV": -5.2, "upper_mark_eV": -0.6}, "La 4f": {"electrons_per_atom": 0.2, "centre_eV": -1.22, "lower_mark_eV": -2.8, "upper_mark_eV": -0.3}, "Ru 4d": {"electrons_per_atom": 7.5, "centre_eV": -1.54, "lower_mark_eV": -2.8, "upper_mark_eV": -0.6}, "In 5s": {"electrons_per_atom": 1.1, "centre_eV": -5.88, "lower_mark_eV": -7.4, "upper_mark_eV": -3.0}, "In 5p": {"electrons_per_atom": 1.9, "centre_eV": -2.61, "lower_mark_eV": -8.3, "upper_mark_eV": -0.7}}, "states_at_the_fermi_level_per_eV_per_atom": 0.49, "mean_states_per_eV_per_atom_in_ranges_from_the_fermi_level": {"−1.5 to 0 eV": 1.26, "−0.3 to 0 eV": 0.63, "0 to 0.3 eV": 0.49, "0 to 1.5 eV": 0.6}, "shares_at_the_fermi_level_percent": {"Ru 4d": 38, "La 5d": 25, "In 5p": 19, "La 4f": 4, "In 5s": 4, "the rest": 10}, "states_at_the_fermi_level_per_eV_per_atom_of_its_element": {"La 5d": 0.36, "La 4f": 0.062, "Ru 4d": 0.55, "In 5s": 0.052, "In 5p": 0.28}}, "ground_state": {"method": "r²SCAN", "program": "our DFT code", "energy_above_hull_meV_per_atom": 70, "magnetic_order": "none"}, "notes_on_the_results": {"notes": ["Within 1.5 eV of the Fermi level the density of states, per eV and atom and averaged over about 0.1 eV, is highest (2.19) at −1.15 eV. It stays above half of that from −2.53 to −0.73 eV, which reaches beyond those 1.5 eV. Within 1.5 eV of the Fermi level it is lowest (0.46) at +0.10 eV."]}, "run_times": {"this_property": ["Our DFT code, r²SCAN single point with density of states (12 atoms, 180 k-points, 1,152-point k-mesh for the density of states): 68 s on 16 vCPUs (Intel Xeon)."]}}